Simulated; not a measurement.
{"formula": "YbNi4Cd", "space_group": "F-43m", "property": "surface energy and work function", "of": {"face": "(1 0 0)", "termination": "half a plane of Yb, with 2 Ni at 0.86 Å beneath it as cut"}, "method": {"name": "r²SCAN on a slab", "program": "dft", "known_error": "In our r²SCAN tests on four faces of Fe and Ni, work functions were 0.25 to 1.0 eV too low, and Fe's mean surface energy matched measurement; other magnets' are untested."}, "notes": ["The slab was started in the crystal's magnetic order, and no other was tried at the face.", "Its f electrons can settle in other orbitals than the crystal's, which isn't checked directly. In our tests that moved a metal's surface energy by about 0.1 J/m², and made an oxide's far too high.", "The surface stress is rough: in our test on one face of a metal, it went from 0.8 to 1.9 N/m with the mesh and the thickness.", "The moments are sizes, for each element's outermost atoms, however deep those lie. Each is within a sphere whose radius is about 0.4 of its atom's shortest bond, so a change in that bond at the face changes the value by that alone.", "The cut leaves half of one plane on each side, and a face that ends in a whole plane can have very different values.", "The cut breaks 24.9 Yb–Ni (2.88 Å), 16.6 Ni–Cd (2.87 Å), 16.6 Ni–Ni (2.44 Å) and 8.3 Yb–Cd (3.00 Å) bonds per nm², for the two new faces together.", "The slab is bare and stoichiometric. A learned potential (PET-OMat) chose its cut and starting positions, from which r²SCAN relaxed it. A reconstruction may have been missed, and no other thickness was tried.", "The values leave out spin–orbit coupling.", "The remaining notes are on the crystal's structure and ground state.", "r²SCAN binds trivalent Yb too weakly, by about 0.6 eV for each Yb atom beyond its usual error, and divalent YbCl₂ by 0.4, in our tests against measurement. It also puts Yb's filled 4f levels too high, which narrows the gap of a compound of divalent Yb or closes it.", "r²SCAN can give a metal moments that are too large, or that the real one lacks, and can choose the wrong order."], "caution": "Some of these results are doubtful; see the notes after them.", "values": {"surface_energy_J_per_m2": 1.78, "work_function_eV": 3.11, "tensile_surface_stress_averaged_over_directions_N_per_m": 1.5, "outer_atoms_move_out_from_slab_middle_A": {"Yb": -0.03}, "moment_within_spheres_of_topmost_atoms_μB": {"Yb": 0.21}, "their_moment_within_spheres_in_the_crystal_μB": {"Yb": 0.51}}, "structure": {"cell": {"a": 6.938}, "sites": [["Yb", "4a", 0, 0, 0], ["Ni", "16e", 0.6243, 0.6243, 0.6243], ["Cd", "4c", 0.25, 0.25, 0.25]], "relaxed_in": "r²SCAN", "starting_structure": "a calculated one from the Materials Project", "slab": {"atoms": 72, "thickness_A": 10.4, "surface_cell": {"a": 9.81, "b": 9.81, "gamma": 90.0}}}, "ground_state": {"method": "r²SCAN", "program": "dft", "energy_above_hull_meV_per_atom": 0, "magnetic_order": "antiferromagnetic"}, "notes_on_the_results": {"notes": ["Those differ slightly, which adds to the error of any difference between the runs, and can by itself fail a check.", "Another cut of this face gives 1.87 J/m², as the mean of its two sides.", "Another cut of this face gives 1.8 J/m²."]}, "run_times": {"this_property": ["The learned potential PET-OMat, first guess at the structure, which DFT may not use (12 atoms): 6 s on 4 vCPUs (AMD EPYC).", "The learned potential PET-OMat, screening and relaxations of candidate slabs, 3 runs (at most 96 atoms): from 28 s (1 face) to 1.7 min (7 faces) on 16 vCPUs (AMD EPYC), summing to 3.0 min.", "r²SCAN relaxation in a fixed cell, 6 runs (spin-polarised, cell with vacuum): from 96 s (24 atoms, 64 k-points, 4 steps) to 53 min (72 atoms, 16 k-points, 6 steps) on 16 vCPUs (Intel Xeon), summing to 2.6 h.", "r²SCAN single point, with its SCF unconverged, 2 runs (spin-polarised, cell with vacuum): 21 min (24 atoms, 144 k-points) and 3.1 h (36 atoms, 72 k-points) on 16 vCPUs (Intel Xeon).", "r²SCAN single point, 2 runs (spin-polarised, cell with vacuum): 36 min (24 atoms, 144 k-points) and 4.5 h (36 atoms, 72 k-points) on 32 vCPUs (Intel Xeon).", "r²SCAN single point, 9 runs (spin-polarised): from 4.2 min (12 atoms, 1,296 k-points) to 55 min (60 atoms, 49 k-points, cell with vacuum) on 16 vCPUs (Intel Xeon), summing to 3.5 h.", "r²SCAN single point (72 atoms, 36 k-points, spin-polarised, cell with vacuum): 32 min on 32 vCPUs (Intel Xeon).", "r²SCAN relaxation in a fixed cell, with its SCF unconverged (36 atoms, 32 k-points, spin-polarised, cell with vacuum): 94 min on 16 vCPUs (Intel Xeon).", "r²SCAN relaxation in a fixed cell (36 atoms, 32 k-points, spin-polarised, cell with vacuum, 5 steps): 4.6 h on 32 vCPUs (Intel Xeon).", "Together these used 507 vCPU-hours.", "These runs were for 7 cuts of its faces together."]}}